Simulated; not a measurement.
{"subject": "Diffusion of one Cl adatom on monolayer WS₂", "series": ["Adatoms on monolayer WS₂, in which the adatom changes", "Cl adatoms on free-standing monolayers, in which the monolayer changes"], "substrate": "The cell has W₁₆S₃₂ and one adatom, in 12.68 × 12.68 Å at 60°, and is 18.6 Å high. The sheet is free-standing, with no atom held, and its unstrained r²SCAN+rVV10 lattice constant is 3.170 Å. The clean slab was relaxed in each semilocal method, also from one random shake, which found nothing lower by over 0.02 eV.", "method": {"r²SCAN+rVV10": "Plane-wave PAW in the DFT code, with a cutoff of 450 eV (the middle of a smooth one), 2 × 2 k-points centred on Γ, Gaussian smearing of 0.01 eV extrapolated to zero, and a dipole correction. Spin is collinear, with a free moment. Each site and saddle is converged to 0.03 eV/Å on DFT's own forces, and each saddle's DFT curvature along its path is negative or nearly zero, unless a doubt says otherwise. Forces had an SCF tolerance of 1e-6 eV an atom, which is looser than the default. Each energy had the default, and the program's search for lower electronic states.", "rev-vdW-DF2": "Converged in the same way at its own lattice constant (+0.1%), with a cutoff of 420 eV. Its points began at r²SCAN+rVV10's, and it had no search of its own for other sites or paths.", "PBEsol": "Converged in the same way at its own lattice constant (-0.8%), with a cutoff of 420 eV. Its points began at r²SCAN+rVV10's, and it had no search of its own for other sites or paths.", "HSE06+D3(BJ)": "Single points on r²SCAN+rVV10's structures, at 420 eV, with the search for lower electronic states. D3 has its published weights, under which its coefficients can jump along a path, so the barriers are HSE06's without it. Only each route's highest saddle was repeated.", "search": "The learned potential PET-MAD-S v1.6.0, corrected to this case's 17 r²SCAN+rVV10 points, proposed the structures. From 6 unlike places it found 1 site and traced 1 path between sites. Exchange with the surface's atoms isn't covered. Every energy here is DFT's, but which sites a saddle joins, and the stability of each point in other directions, rest on that corrected potential.", "left_out": "The energies have no zero-point or thermal part, and no spin–orbit coupling. The cell is neutral, and the surface has no defects but those named."}, "known_errors": ["Against 87 measured barriers on flat faces, mostly of metals, r²SCAN+rVV10's median error is 26% (0.08 eV), more often too high than too low, which misses our mark of 20%. Between cases that share an adatom or a substrate and differ by over 0.1 eV, it has the right order in 169 of 186 pairs, with a mean error of 47% of the mean difference. The measurements have errors too, and those of different laboratories sometimes differ severalfold. Only 9 of them aren't on metals (Ge(001), Si(001), TiO2(110), graphene), and there the median error is 31% (0.09 eV), or 26% in PBEsol.", "Against 26 measured adsorption energies of metal atoms, nearly all on metals, r²SCAN+rVV10's median error is 26% (0.53 eV; always guessing the measured median gives 15%), and it binds too strongly in 21. That misses our mark of 10%.", "A harder search from other starts, begun on another potential, was made for 10 random cases of this sort. It changed 1 of 8 barriers by over 0.03 eV (+0.03 eV), and 1 more had a value in only one of the searches. Rearranged structures are only met by chance, and it met one over 0.1 eV below the usual search's lowest in none of those cases. In one its lowest site was 0.4 eV (15%) higher.", "In 5 random cases on sheets, a wider cell changed barriers by a mean of 0.01 eV (2% of their mean size) and at most 0.02 eV, and adsorption energies by a mean of 0.03 eV (1% of their mean size) and at most 0.08 eV. In 1 case the larger cell gave no barrier."], "meanings": "An adsorption energy is from the clean slab and the free atom, and is negative where the atom binds. A barrier for hopping is the highest saddle on the lowest route that was found from the adatom's lowest site to a copy of it, less that site's energy. A structure counts as rearranged, and not as a site, if an atom of the slab has left its place, or if the adatom lies over 2 Å below where it would touch the slab from above (by covalent radii).", "energies_eV": {"barrier for hopping, in the easiest direction": {"r²SCAN+rVV10": 0.226, "rev-vdW-DF2": 0.17, "PBEsol": 0.196, "HSE06": 0.272}, "adsorption energy": {"r²SCAN+rVV10": -0.811, "rev-vdW-DF2": -0.942, "PBEsol": -0.977, "HSE06+D3(BJ)": -0.777}}, "agreement_between_methods": ["The barrier for hopping spans 0.102 eV among these 4 methods, or 47% of their mean size.", "The adsorption energy spans 0.200 eV among these 4 methods, or 23% of their mean size.", "They agree on the sign of each energy that more than one of them gives."], "rates_per_second": {"about": "At 25, 100, 250 and 400 °C, for crossing one copy of that saddle from the site that its barrier counts from, by transition-state theory with no tunnelling or recrossing. The prefactors haven't been checked against measurements, and an error of 0.1 eV in a barrier changes a rate 49-fold at 25 °C and 5.6-fold at 400 °C.", "hopping, in the easiest direction": {"prefactor": "6.2e12, 7.8e12, 1.1e13, 1.4e13 (assumed to be kT/h, so these rates may be tenfold off or more)", "note": "The barrier is under 3 kT from 400 °C in rev-vdW-DF2. The motion is then no longer by separate hops, and the rate is only a scale.", "r²SCAN+rVV10": "9.4e8, 6.9e9, 7.2e10, 2.9e11", "rev-vdW-DF2": "8.3e9, 3.9e10, 2.5e11, 7.5e11", "PBEsol": "3.0e9, 1.8e10, 1.4e11, 4.8e11", "HSE06": "1.6e8, 1.6e9, 2.6e10, 1.3e11", "fastest_over_slowest": "53, 24, 9.6, 5.8"}}, "routes_in_r²SCAN+rVV10": {"barrier for hopping, in the easiest direction": "Routes of this height span the whole plane. On the corrected potential one of them has 1 move, of 3.2 Å, and advances by (3.2, 0.0) Å."}, "sites_and_saddles_in_r²SCAN+rVV10": {"lowest site": {"place": "the site above S", "nearest_neighbours_A": "1 S at 2.46", "height_over_the_clean_slab's_outermost_atom_A": 2.41, "most_displaced_atom_of_the_slab": "S, by 0.05 Å", "adatom's_Bader_charge_e": -0.32, "adatom's_Hirshfeld_moment_muB": 0.52, "cell's_moment_muB": 1.0, "highest_filled_and_lowest_empty_level_at_the_sampled_k_points_from_the_vacuum_eV": {"r²SCAN+rVV10": [-6.28, -5.53], "HSE06+D3(BJ)": [-6.52, -5.23]}, "atoms_around_the_adatom_A": "Cl 0.00 0.00 0.00; S -0.01 -0.01 -2.46; S 1.58 2.74 -2.41; S 3.16 -0.01 -2.41; S -1.60 2.74 -2.41; S 1.58 -2.76 -2.41; S -3.18 -0.01 -2.41; S -1.60 -2.76 -2.41"}, "saddle of the hop": {"energy_over_the_lowest_site_eV": 0.226, "place": "0.4 Å from a hexagon's centre", "nearest_neighbours_A": "2 S at 3.04, 1 S at 3.34", "height_over_the_clean_slab's_outermost_atom_A": 2.53, "most_displaced_atom_of_the_slab": "S, by 0.02 Å", "adatom's_Bader_charge_e": -0.35, "adatom's_Hirshfeld_moment_muB": 0.53, "cell's_moment_muB": 1.0, "highest_filled_and_lowest_empty_level_at_the_sampled_k_points_from_the_vacuum_eV": {"r²SCAN+rVV10": [-6.59, -6.34], "HSE06+D3(BJ)": [-6.67, -6.12]}, "adatom's_rough_share_of_the_motion_along_the_path": 0.96, "atoms_around_the_adatom_A": "Cl 0.00 0.00 0.00; S 1.57 -0.56 -2.54; S -1.58 -0.56 -2.54; S 0.00 2.18 -2.53; S 0.00 -3.30 -2.53; W 0.00 -1.47 -4.10"}}, "clean_surface": {"band_edges_on_a_Γ_centred_3x3_mesh_from_the_vacuum_eV": {"r²SCAN+rVV10": [-5.95, -3.98], "HSE06+D3(BJ)": [-6.12, -3.79]}, "the_same_at_the_k_points_of_the_adatom's_runs,_which_can_miss_the_edges": {"r²SCAN+rVV10": [-5.98, -3.7], "HSE06+D3(BJ)": [-6.19, -3.47]}}, "free_atom": {"moment_muB": {"r²SCAN+rVV10": 1.0, "rev-vdW-DF2": 1.0, "PBEsol": 1.0, "HSE06+D3(BJ)": 1.0}}, "run_times": ["r²SCAN+rVV10 scan of a sheet's lattice constant in the DFT code (3 atoms): 13 s on 8 vCPUs (AMD EPYC).", "r²SCAN+rVV10 relaxation of a clean slab (48 atoms): 66 s on 16 vCPUs (AMD EPYC).", "search for sites and paths on the learned potential PET-MAD-S v1.6.0 (49 atoms): 34 s on 8 vCPUs (AMD EPYC).", "r²SCAN+rVV10 single points that steer the search in the DFT code, 4 runs (49 atoms): 43 to 89 s each on 16 vCPUs (AMD EPYC, AMD EPYC 9755, Intel Xeon).", "search for sites and paths on the learned potential PET-MAD-S v1.6.0, corrected to the DFT points so far, 3 runs (49 atoms): 60 to 217 s each on 8 vCPUs (AMD EPYC, Intel Xeon).", "r²SCAN+rVV10 points that settle a minimum, and its search for lower states, in the DFT code (49 atoms): 142 s on 16 vCPUs (AMD EPYC).", "r²SCAN+rVV10 points that settle a saddle, and its search for lower states, in the DFT code (49 atoms): 420 s on 16 vCPUs (Intel Xeon).", "r²SCAN+rVV10 single point of a clean slab, with the search for lower states, in the DFT code (48 atoms): 67 s on 16 vCPUs (AMD EPYC).", "r²SCAN+rVV10 states of a free atom in the DFT code (1 atoms): 175 s on 8 vCPUs (AMD EPYC).", "r²SCAN+rVV10 single point of a clean slab, for its band edges, in the DFT code (48 atoms): 16 s on 32 vCPUs (Intel Xeon).", "r²SCAN+rVV10 single points for the adatom's vibrations in the DFT code, 2 runs (49 atoms): 210 to 221 s each on 16 vCPUs (AMD EPYC 9755).", "rev-vdW-DF2 scan of a sheet's lattice constant in the DFT code (3 atoms): 23 s on 8 vCPUs (AMD EPYC).", "rev-vdW-DF2 relaxation of a clean slab, 2 runs (48 atoms): 11 to 73 s each on 16 vCPUs (AMD EPYC, Intel Xeon 6975P-C).", "rev-vdW-DF2 single point of a clean slab, with the search for lower states, in the DFT code (48 atoms): 62 s on 16 vCPUs (Intel Xeon).", "rev-vdW-DF2 states of a free atom in the DFT code (1 atoms): 169 s on 8 vCPUs (AMD EPYC 9755).", "rev-vdW-DF2 points that settle a minimum, and its search for lower states, in the DFT code (49 atoms): 189 s on 16 vCPUs (Intel Xeon).", "rev-vdW-DF2 points that settle a saddle, and its search for lower states, in the DFT code (49 atoms): 92 s on 16 vCPUs (AMD EPYC).", "PBEsol scan of a sheet's lattice constant in the DFT code (3 atoms): 12 s on 8 vCPUs (AMD EPYC).", "PBEsol relaxation of a clean slab, 2 runs (48 atoms): 9 to 92 s each on 16 vCPUs (AMD EPYC, Intel Xeon).", "PBEsol single point of a clean slab, with the search for lower states, in the DFT code (48 atoms): 34 s on 16 vCPUs (AMD EPYC).", "PBEsol states of a free atom in the DFT code (1 atoms): 29 s on 8 vCPUs (AMD EPYC).", "PBEsol points that settle a minimum, and its search for lower states, in the DFT code (49 atoms): 79 s on 16 vCPUs (AMD EPYC).", "PBEsol points that settle a saddle, and its search for lower states, in the DFT code (49 atoms): 84 s on 16 vCPUs (AMD EPYC).", "HSE06+D3(BJ) single point of a clean slab, with the search for lower states, in the DFT code (48 atoms): 701 s on 32 vCPUs (AMD EPYC 9755).", "HSE06+D3(BJ) states of a free atom in the DFT code (1 atoms): 88 s on 8 vCPUs (AMD EPYC 9755).", "HSE06+D3(BJ) single point of a clean slab, for its band edges, in the DFT code (48 atoms): 32 s on 32 vCPUs (Intel Xeon).", "HSE06+D3(BJ) single points, with the search for lower states, in the DFT code (49 atoms): 44 s on one H100."]}